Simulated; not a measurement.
{"material": "amorphous SiO₂/largely crystalline HfO₂ with an oxide layer of 75% Pr and 25% Sr", "family": "dipole layers between amorphous silica and largely crystalline hafnia", "design": {"dopant": "Sr", "codopant": "Pr", "share": 75}, "added_cations_1e14_per_cm2": {"Pr": 5.44, "Sr": 1.81}, "method": "Learned potentials made this structure. NEP89 quenched the two films, and PET-MAD relaxed them, and then, with every mass set to 25 u, melted the middle of the stack at 5000 K, held it at 3200 K for 4.5 ps, cooled it to 1400 K in 9 ps and then to 100 K, and relaxed it. r²SCAN in our DFT code at 500 eV (PAW, Γ point, dipole correction) then relaxed it for up to 12 steps, towards 0.12 eV/Å. Atoms tagged 0 stayed where the potentials put them, and those tagged 2 moved as one body. The undoped stacks' and crystalline oxides' values were calculated beforehand in our DFT code, with the same PAW files. A threshold shift is the vacuum step of a blank, which is the same stack with a layer of HfO₂, less this stack's. The learned potential is poor for open 4f shells, so it melted La in place of Pr, and only the DFT relaxation tells the two apart. There Pr is trivalent, with its 4f electrons held in the core, so their levels are left out of the gap.", "check_against_measurements": "This method missed its check: for six elements, differences between mean shifts were 0.32 V off, where 0.25 was allowed and predicting no change gives 0.44. That supports a large change's direction, and not its size. The other quantities are unchecked. No measured shift was compared for Pr. Measured with Sr alone, in other stacks: the most negative of five caps of unknown dose (Kirsch et al., Applied Physics Letters, 2008), whose shifts were 0.25 to 0.6 V in size (Sivasubramani et al., VLSI Symposium 2007).", "limits": "There is no silicon channel, gate metal or fixed charge, and the layer was put at the interface by hand. The potentials have no explicit long-range electrostatics. PET-MAD's energies favour large dipoles more than r²SCAN's do, so it probably exaggerates differences between layers. The slab's free faces can set its gap. The melt's height is fixed by an assumed volume for each oxide, which the added thickness mostly repeats.", "note": "This is one small glass. Its step scatters from glass to glass by 0.6 to 1.2 V, depending on the layer, so only the mean of many is a prediction. A state's shares are as our DFT code divides it among the atoms, and another division would give other shares.", "caution": "Some of these results are doubtful; see the notes after them.", "zero_of_the_shifts": "The blank only adds HfO₂ to HfO₂, which should shift nothing, yet its vacuum step lies 0.26 ± 0.05 V from that of the stack with no layer, for an unknown cause. So the zero of these shifts is unsure by about that much, and those from the blank were mostly more negative than the measured ones.", "threshold_shift_of_all_cells_V": {"mean": -0.801, "standard_error": 0.067, "cells": 128, "mean_from_the_stack_with_no_layer": -0.536}, "r2SCAN": {"vacuum_step_hafnia_less_silica_eV": 0.591, "slab_gap_eV": 3.65, "highest_filled_state_shares": {"O": 0.95, "Si": 0.0, "Hf": 0.05, "Pr": 0.0, "Sr": 0.0}, "lowest_empty_state_shares": {"O": 0.71, "Si": 0.25, "Hf": 0.01, "Pr": 0.01, "Sr": 0.03}, "threshold_shift_V": -2.293, "largest_force_left_eV_per_angstrom": 0.109, "dopants": {"Pr": {"effective_coordination_number": 5.69, "oxygen_bond_angstrom": 2.439, "share_of_its_oxygens_on_Si": 0.41, "share_of_its_oxygens_on_Hf": 0.66}, "Sr": {"effective_coordination_number": 5.41, "oxygen_bond_angstrom": 2.57, "share_of_its_oxygens_on_Si": 0.77, "share_of_its_oxygens_on_Hf": 0.23}}, "Si_O_Si_bridges": 42, "oxygens_on_one_Si": 12, "O_O_bonds": 0}, "structure_from_the_learned_potentials": {"cell_angstrom": [10.5, 10.5, 29.0], "elements": "O O O O O Si Si Si Si O Si Si O O O O O O O O Si Si O O Si Si O O O O Si O O Si Si O O Si O O Si Si Si Si O Si O O O O O O Si Si O O O Si O O O O O Si O O O O O Si O O Hf O Hf Hf Hf Hf O O O O O O O O O O O Hf O O O O O O O O O O O O O O Hf Hf Hf O O O O O Hf Hf Hf O O O O O Hf Hf Hf Hf Hf Hf O Hf O Hf Hf O O O O O Hf Hf O O Hf O O O O O O O O O Pr Sr O Pr Pr Sr Pr Pr O O O Pr O", "tags": "0110100111100100111001010110001111000011111110111000011100000000001110012211112111212112212221211212122112122121212112121221222211221111212221121111111111111111111", "positions_angstrom": [[1.5, 6.109, 8.472], [0.415, 0.33, 13.932], [0.033, 7.478, 10.17], [9.453, 1.032, 5.145], [1.173, 5.434, 11.524], [4.208, 8.184, 6.15], [9.647, 2.476, 5.94], [10.091, 3.586, 13.843], [0.78, 6.979, 11.595], [3.516, 9.166, 9.957], [7.972, 4.814, 9.363], [3.072, 6.487, 8.338], [7.533, 4.379, 7.841], [0.945, 2.83, 13.2], [8.498, 3.562, 5.526], [2.8, 2.696, 7.464], [2.496, 1.671, 9.878], [2.524, 0.82, 12.366], [4.495, 4.598, 13.589], [9.347, 2.106, 7.503], [7.524, 4.675, 6.255], [1.014, 1.244, 12.825], [7.769, 8.031, 7.584], [3.965, 2.925, 11.68], [6.704, 9.218, 7.613], [10.5, 6.617, 8.795], [7.975, 1.408, 11.799], [3.265, 4.152, 5.38], [8.193, 6.123, 5.87], [9.105, 8.671, 5.344], [3.48, 1.475, 11.233], [3.993, 6.512, 19.972], [9.127, 0.411, 9.629], [8.252, 9.09, 13.388], [9.963, 10.041, 5.656], [0.976, 9.902, 5.137], [5.645, 8.907, 6.428], [2.952, 1.328, 8.328], [4.799, 0.507, 11.062], [6.433, 3.449, 12.353], [7.855, 3.008, 11.726], [3.565, 7.834, 10.911], [9.151, 0.456, 11.231], [4.906, 3.137, 13.049], [9.572, 5.296, 9.109], [2.338, 2.895, 5.907], [7.892, 7.533, 13.167], [3.656, 6.601, 9.847], [7.115, 5.716, 10.326], [3.351, 7.867, 7.503], [0.69, 3.065, 5.775], [9.98, 10.101, 7.278], [4.397, 5.188, 6.018], [4.786, 10.107, 9.673], [6.007, 9.236, 9.11], [8.203, 3.371, 10.167], [5.934, 4.643, 5.815], [2.359, 10.478, 5.752], [3.961, 5.355, 7.586], [3.424, 9.337, 5.33], [2.252, 0.192, 7.384], [2.692, 1.472, 5.157], [4.458, 0.77, 8.592], [8.807, 7.499, 6.476], [10.143, 7.243, 7.34], [4.354, 6.725, 5.403], [2.172, 7.846, 11.712], [9.095, 3.706, 12.522], [7.033, 10.031, 13.774], [9.003, 0.622, 8.06], [7.481, 0.161, 7.63], [4.75, 7.872, 11.989], [3.922, 5.036, 23.434], [5.072, 3.285, 23.859], [0.29, 6.836, 17.717], [7.738, 4.63, 16.482], [2.927, 8.356, 19.655], [0.744, 9.325, 15.218], [10.322, 3.295, 23.863], [1.437, 10.093, 20.198], [9.599, 7.983, 18.843], [4.036, 4.272, 18.727], [2.63, 3.293, 23.81], [2.528, 4.29, 15.785], [5.393, 5.037, 22.045], [1.711, 3.294, 20.243], [3.759, 10.378, 19.404], [5.392, 8.538, 22.043], [10.319, 10.294, 23.858], [2.305, 1.44, 19.603], [7.877, 10.292, 23.809], [7.919, 8.542, 21.851], [5.393, 1.54, 22.04], [8.855, 3.479, 17.696], [2.627, 10.29, 23.806], [2.75, 1.937, 17.735], [0.719, 7.293, 15.729], [2.671, 1.545, 21.851], [4.293, 8.187, 18.077], [2.67, 8.544, 21.846], [1.571, 8.452, 18.083], [5.069, 10.289, 23.856], [5.067, 6.787, 23.858], [6.476, 3.574, 20.146], [9.386, 6.683, 14.576], [1.258, 10.295, 22.333], [5.472, 10.178, 18.352], [7.92, 5.041, 21.854], [10.318, 6.791, 23.859], [0.099, 10.421, 16.716], [7.876, 6.795, 23.809], [0.384, 1.488, 18.844], [6.511, 3.289, 22.333], [0.1, 9.926, 18.653], [1.261, 3.295, 22.335], [4.882, 7.185, 14.92], [7.807, 5.418, 14.584], [7.922, 1.544, 21.852], [6.459, 10.063, 20.141], [7.879, 3.292, 23.81], [5.642, 5.281, 19.502], [3.92, 8.538, 23.432], [9.17, 8.542, 23.437], [2.465, 5.096, 19.718], [6.507, 6.788, 22.334], [9.173, 5.041, 23.438], [2.626, 6.794, 23.802], [3.925, 1.538, 23.434], [9.139, 6.245, 16.646], [5.557, 7.686, 16.714], [6.508, 10.29, 22.333], [0.142, 8.544, 22.047], [8.896, 10.316, 19.526], [2.602, 9.089, 14.714], [6.754, 6.842, 20.195], [1.135, 5.108, 18.134], [9.174, 1.544, 23.438], [7.843, 8.534, 19.72], [0.143, 1.547, 22.047], [2.671, 5.039, 21.849], [1.256, 6.793, 22.33], [1.459, 6.861, 20.155], [9.028, 9.584, 12.02], [0.142, 5.043, 22.045], [9.473, 2.78, 15.071], [6.359, 1.346, 17.88], [9.222, 8.868, 14.718], [5.409, 9.716, 16.202], [6.528, 3.255, 15.856], [0.082, 7.33, 12.992], [4.606, 9.68, 13.969], [7.548, 1.073, 15.637], [0.116, 5.022, 14.324], [6.239, 6.079, 12.649], [0.639, 2.983, 16.991], [0.539, 3.584, 10.401], [4.368, 3.142, 16.557], [2.541, 5.951, 14.388], [0.094, 1.191, 11.464], [6.948, 8.663, 17.923], [4.805, 1.877, 14.023], [8.092, 2.014, 19.429], [6.249, 5.697, 17.515]]}, "structure_after_r2SCAN": {"cell_angstrom": [10.5, 10.5, 29.0], "elements": "O O O O O Si Si Si Si O Si Si O O O O O O O O Si Si O O Si Si O O O O Si O O Si Si O O Si O O Si Si Si Si O Si O O O O O O Si Si O O O Si O O O O O Si O O O O O Si O O Hf O Hf Hf Hf Hf O O O O O O O O O O O Hf O O O O O O O O O O O O O O Hf Hf Hf O O O O O Hf Hf Hf O O O O O Hf Hf Hf Hf Hf Hf O Hf O Hf Hf O O O O O Hf Hf O O Hf O O O O O O O O O Pr Sr O Pr Pr Sr Pr Pr O O O Pr O", "tags": "0110100111100100111001010110001111000011111110111000011100000000001110012211112111212112212221211212122112122121212112121221222211221111212221121111111111111111111", "positions_angstrom": [[1.5, 6.109, 8.472], [0.654, 0.22, 13.92], [0.028, 7.452, 10.158], [9.453, 1.032, 5.145], [1.3, 5.454, 11.544], [4.208, 8.184, 6.15], [9.647, 2.476, 5.94], [10.036, 3.537, 13.704], [0.816, 6.985, 11.558], [3.474, 9.204, 9.878], [7.963, 4.827, 9.36], [3.072, 6.487, 8.338], [7.533, 4.379, 7.841], [0.949, 2.825, 13.118], [8.498, 3.562, 5.526], [2.8, 2.696, 7.464], [2.505, 1.674, 9.866], [2.599, 0.854, 12.338], [4.412, 4.68, 13.466], [9.347, 2.106, 7.503], [7.524, 4.675, 6.255], [1.072, 1.212, 12.817], [7.769, 8.031, 7.584], [4.031, 2.971, 11.565], [6.704, 9.218, 7.613], [10.494, 6.594, 8.79], [7.994, 1.458, 11.788], [3.265, 4.152, 5.38], [8.193, 6.123, 5.87], [9.105, 8.671, 5.344], [3.531, 1.511, 11.199], [3.668, 6.748, 19.734], [9.129, 0.426, 9.626], [8.282, 9.14, 13.402], [9.963, 10.041, 5.656], [0.976, 9.902, 5.137], [5.645, 8.907, 6.428], [2.952, 1.328, 8.328], [4.824, 0.496, 11.046], [6.46, 3.546, 12.336], [7.84, 3.054, 11.661], [3.565, 7.889, 10.851], [9.17, 0.486, 11.237], [4.909, 3.229, 12.977], [9.582, 5.268, 9.096], [2.338, 2.895, 5.907], [7.944, 7.587, 13.118], [3.668, 6.624, 9.83], [7.138, 5.758, 10.31], [3.351, 7.867, 7.503], [0.69, 3.065, 5.775], [9.98, 10.101, 7.278], [4.397, 5.188, 6.018], [4.786, 10.102, 9.663], [5.999, 9.222, 9.097], [8.123, 3.349, 10.084], [5.934, 4.643, 5.815], [2.359, 10.478, 5.752], [3.961, 5.355, 7.586], [3.424, 9.337, 5.33], [2.252, 0.192, 7.384], [2.692, 1.472, 5.157], [4.458, 0.77, 8.592], [8.807, 7.499, 6.476], [10.143, 7.243, 7.34], [4.354, 6.725, 5.403], [2.176, 7.894, 11.652], [9.152, 3.767, 12.326], [7.016, 10.033, 13.741], [9.003, 0.622, 8.06], [7.481, 0.161, 7.63], [4.787, 8.001, 11.862], [3.632, 5.259, 23.162], [4.782, 3.508, 23.587], [0.023, 6.975, 17.65], [7.439, 4.878, 16.348], [2.615, 8.58, 19.365], [0.846, 9.291, 15.359], [10.032, 3.518, 23.591], [1.109, 10.258, 19.908], [9.344, 8.234, 18.71], [3.754, 4.478, 18.498], [2.34, 3.516, 23.538], [2.316, 4.259, 15.598], [5.102, 5.26, 21.773], [1.444, 3.496, 20.003], [3.47, 10.537, 19.249], [5.101, 8.761, 21.771], [10.028, 10.517, 23.586], [1.994, 1.625, 19.399], [7.586, 10.515, 23.537], [7.628, 8.765, 21.579], [5.103, 1.763, 21.768], [8.57, 3.611, 17.387], [2.337, 10.513, 23.534], [2.497, 1.997, 17.543], [0.616, 7.206, 15.649], [2.381, 1.768, 21.579], [3.932, 8.412, 17.8], [2.379, 8.767, 21.574], [1.227, 8.722, 17.638], [4.779, 10.512, 23.584], [4.777, 7.01, 23.586], [6.168, 3.805, 19.883], [9.329, 6.715, 14.506], [0.967, 10.518, 22.061], [5.147, 10.394, 18.138], [7.63, 5.264, 21.582], [10.028, 7.014, 23.587], [0.045, 10.794, 16.487], [7.585, 7.018, 23.537], [0.059, 1.736, 18.704], [6.221, 3.512, 22.061], [-0.226, 10.212, 18.347], [0.97, 3.518, 22.063], [5.12, 7.389, 14.608], [7.764, 5.424, 14.43], [7.632, 1.767, 21.58], [6.172, 10.292, 19.897], [7.589, 3.515, 23.538], [5.33, 5.526, 19.305], [3.63, 8.761, 23.16], [8.88, 8.765, 23.165], [2.169, 5.272, 19.443], [6.216, 7.012, 22.062], [8.883, 5.264, 23.166], [2.336, 7.017, 23.53], [3.635, 1.761, 23.162], [8.867, 6.462, 16.557], [5.302, 7.9, 16.508], [6.218, 10.513, 22.061], [-0.149, 8.767, 21.775], [8.431, 10.582, 18.868], [2.617, 8.848, 14.681], [6.463, 7.078, 19.933], [0.832, 5.19, 17.9], [8.884, 1.767, 23.166], [7.557, 8.768, 19.46], [-0.147, 1.77, 21.775], [2.381, 5.262, 21.577], [0.966, 7.016, 22.058], [1.125, 7.08, 19.748], [9.051, 9.622, 12.022], [-0.149, 5.266, 21.773], [9.361, 2.596, 14.777], [5.927, 1.62, 17.67], [9.311, 8.902, 14.675], [5.138, 9.943, 16.005], [6.25, 3.538, 15.65], [0.14, 7.254, 12.969], [4.554, 9.729, 13.772], [7.195, 1.346, 15.404], [-0.015, 4.953, 14.305], [6.196, 6.183, 12.681], [0.401, 3.027, 16.721], [0.568, 3.586, 10.467], [4.144, 3.267, 16.496], [2.269, 5.939, 14.177], [0.137, 1.166, 11.456], [6.62, 8.832, 17.697], [4.843, 1.911, 13.881], [7.765, 2.26, 19.142], [5.926, 5.942, 17.334]]}, "notes_on_the_results": {"known_limit": "Where our DFT code holds a lanthanide's 4f shell in the core, it uses pslibrary's PAW files with an added f projector. That projector was set by agreement with VASP, so a repeat in VASP isn't wholly independent. "}, "run_times": ["melt and quench of 2 cells with the learned potential PET-MAD, 64 runs (163 atoms): 2,326 to 5,967 s each on 4 vCPUs (AMD EPYC, Intel Xeon).", "r²SCAN relaxation in our DFT code, 128 runs (163 atoms): 181 to 1,067 s each on 16 vCPUs (AMD EPYC, Intel Xeon).", "HSE06 single point in our DFT code, 4 runs (163 atoms): 485 to 1,467 s each on 16 vCPUs (AMD EPYC, Intel Xeon)."]}